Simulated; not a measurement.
{"material": "amorphous SiO₂/largely crystalline HfO₂ with an oxide layer of 75% Dy and 25% Zr", "family": "dipole layers between amorphous silica and largely crystalline hafnia", "design": {"dopant": "Dy", "codopant": "Zr", "share": 25}, "added_cations_1e14_per_cm2": {"Dy": 5.44, "Zr": 1.81}, "method": "Learned potentials made this structure. NEP89 quenched the two films, and PET-MAD relaxed them, and then, with every mass set to 25 u, melted the middle of the stack at 5000 K, held it at 3200 K for 4.5 ps, cooled it to 1400 K in 9 ps and then to 100 K, and relaxed it. r²SCAN in our DFT code at 500 eV (PAW, Γ point, dipole correction) then relaxed it for up to 12 steps, towards 0.12 eV/Å. Atoms tagged 0 stayed where the potentials put them, and those tagged 2 moved as one body. The undoped stacks' and crystalline oxides' values were calculated beforehand in our DFT code, with the same PAW files. A threshold shift is the vacuum step of a blank, which is the same stack with a layer of HfO₂, less this stack's. The learned potential is poor for open 4f shells, so it melted Y in place of Dy, and only the DFT relaxation tells the two apart. There Dy is trivalent, with its 4f electrons held in the core, so their levels are left out of the gap.", "check_against_measurements": "This method missed its check: for six elements, differences between mean shifts were 0.32 V off, where 0.25 was allowed and predicting no change gives 0.44. That supports a large change's direction, and not its size. The other quantities are unchecked. Measured with Dy alone, in other stacks: about −0.25 V from a 1 nm cap, of which an unknown share reached the interface (Van Elshocht et al., Journal of Vacuum Science and Technology B 27, 209, 2009). No measured shift was compared for Zr.", "limits": "There is no silicon channel, gate metal or fixed charge, and the layer was put at the interface by hand. The potentials have no explicit long-range electrostatics. PET-MAD's energies favour large dipoles more than r²SCAN's do, so it probably exaggerates differences between layers. The slab's free faces can set its gap. The melt's height is fixed by an assumed volume for each oxide, which the added thickness mostly repeats.", "note": "This is one small glass. Its step scatters from glass to glass by 0.6 to 1.2 V, depending on the layer, so only the mean of many is a prediction. A state's shares are as our DFT code divides it among the atoms, and another division would give other shares.", "caution": "Some of these results are doubtful; see the notes after them.", "zero_of_the_shifts": "The blank only adds HfO₂ to HfO₂, which should shift nothing, yet its vacuum step lies 0.26 ± 0.05 V from that of the stack with no layer, for an unknown cause. So the zero of these shifts is unsure by about that much, and those from the blank were mostly more negative than the measured ones.", "threshold_shift_of_all_cells_V": {"mean": -0.361, "standard_error": 0.074, "cells": 127, "mean_from_the_stack_with_no_layer": -0.1}, "r2SCAN": {"vacuum_step_hafnia_less_silica_eV": -1.438, "slab_gap_eV": 4.1, "highest_filled_state_shares": {"Si": 0.0, "O": 0.93, "Hf": 0.06, "Dy": 0.0, "Zr": 0.0}, "lowest_empty_state_shares": {"Si": 0.0, "O": 0.39, "Hf": 0.61, "Dy": 0.0, "Zr": 0.0}, "threshold_shift_V": -0.415, "largest_force_left_eV_per_angstrom": 0.068, "dopants": {"Dy": {"effective_coordination_number": 5.44, "oxygen_bond_angstrom": 2.261, "share_of_its_oxygens_on_Si": 0.42, "share_of_its_oxygens_on_Hf": 0.58}, "Zr": {"effective_coordination_number": 4.57, "oxygen_bond_angstrom": 2.034, "share_of_its_oxygens_on_Si": 0.22, "share_of_its_oxygens_on_Hf": 0.78}}, "Si_O_Si_bridges": 42, "oxygens_on_one_Si": 12, "O_O_bonds": 0}, "structure_from_the_learned_potentials": {"cell_angstrom": [10.5, 10.5, 29.0], "elements": "Si Si Si O O O O O Si O O O O O O O O O Si O Si O O O Si O O O O O Si O Si O O Si Si O Si Si Si O O O Si O O O Si O O Si O Si Si O O O O O O O O Si O O O Si Si O Si Si Hf O O Hf Hf O Hf O O O O O O Hf O Hf O Hf Hf O O Hf Hf O O O O Hf O O Hf O O O O Hf Hf Hf O Hf O O O O O Hf O O O O O Hf O Hf Hf O Hf O O O Hf O Hf O O O O O Hf O O O Dy O O Zr Zr O O O O O O O O O Dy O O Dy Dy Dy Dy", "tags": "101000110010010110110100101010110101100011110110011011010001100101011000122122212221121222221212122211121121112211112121112121221111222221211121111111111111111111111", "positions_angstrom": [[5.683, 9.309, 10.608], [5.356, 6.507, 5.757], [5.54, 1.551, 9.068], [4.18, 5.397, 5.596], [1.628, 4.806, 5.525], [1.114, 8.47, 7.691], [4.923, 2.446, 10.294], [9.608, 9.186, 16.654], [8.049, 5.33, 5.969], [6.78, 2.412, 8.422], [0.652, 1.83, 13.109], [6.089, 2.103, 5.905], [2.906, 4.525, 7.82], [5.268, 4.142, 12.222], [0.042, 10.028, 5.893], [9.31, 3.445, 11.703], [2.053, 7.407, 11.972], [6.75, 5.894, 5.164], [3.386, 5.482, 9.036], [6.589, 8.998, 11.942], [1.043, 8.726, 6.099], [5.621, 8.067, 9.584], [2.514, 9.02, 5.54], [9.442, 9.755, 8.225], [0.166, 1.917, 9.407], [4.476, 9.098, 7.443], [4.31, 9.372, 11.511], [7.927, 3.803, 6.477], [1.675, 9.99, 12.371], [8.487, 1.21, 6.674], [10.163, 4.396, 10.684], [1.137, 1.189, 10.492], [0.017, 8.71, 8.849], [10.281, 4.021, 16.702], [3.513, 2.834, 5.883], [1.66, 1.066, 12.049], [8.132, 2.594, 10.956], [0.571, 7.324, 5.439], [4.574, 1.642, 6.256], [4.758, 7.742, 8.277], [5.518, 3.968, 10.638], [9.051, 1.772, 9.837], [5.998, 0.164, 9.769], [7.104, 3.747, 10.458], [0.358, 5.767, 5.878], [0.551, 3.478, 9.666], [0.764, 9.015, 10.22], [5.62, 6.753, 7.34], [9.351, 6.058, 8.403], [0.423, 5.363, 11.704], [9.122, 5.071, 9.643], [4.083, 9.208, 5.862], [4.888, 5.026, 9.579], [1.986, 5.8, 11.838], [9.804, 0.37, 7.096], [9.606, 7.435, 9.158], [4.896, 7.964, 5.138], [0.142, 5.61, 7.498], [4.504, 1.344, 7.861], [10.126, 8.225, 12.523], [2.521, 5.374, 10.363], [0.369, 1.413, 7.801], [4.37, 0.25, 5.439], [1.261, 4.66, 17.039], [9.456, 5.36, 5.142], [2.715, 5.025, 13.049], [3.315, 7.041, 8.444], [1.001, 8.641, 11.787], [5.178, 8.909, 12.893], [8.207, 6.273, 7.289], [3.06, 4.377, 6.197], [7.349, 2.369, 6.886], [6.519, 7.828, 18.409], [9.895, 5.25, 23.806], [6.398, 8.057, 23.861], [7.946, 10.456, 19.8], [1.149, 9.208, 23.43], [9.897, 10.5, 23.807], [8.146, 3.957, 23.435], [6.021, 9.406, 19.474], [1.147, 7.738, 22.04], [1.145, 5.213, 21.848], [2.896, 5.25, 23.801], [2.754, 9.312, 16.792], [0.899, 9.097, 14.779], [2.897, 1.374, 22.331], [6.301, 4.879, 15.626], [8.149, 9.207, 23.434], [6.394, 2.807, 23.862], [6.396, 1.371, 22.337], [1.146, 3.958, 23.429], [8.145, 2.486, 22.048], [0.842, 1.021, 18.033], [2.898, 6.624, 22.331], [8.069, 4.988, 19.71], [4.655, 10.463, 21.849], [4.867, 1.231, 17.746], [2.898, 8.06, 23.857], [4.652, 5.214, 21.85], [4.647, 3.958, 23.432], [8.405, 8.635, 19.012], [2.815, 6.046, 20.054], [1.307, 0.005, 19.719], [8.148, 7.737, 22.045], [8.059, 6.245, 18.013], [3.164, 9.475, 19.556], [8.146, 5.21, 21.851], [7.883, 10.465, 16.247], [9.753, 7.604, 17.893], [5.782, 3.102, 16.648], [4.65, 7.738, 22.043], [9.895, 1.372, 22.334], [9.351, 6.757, 15.749], [9.729, 3.763, 19.471], [6.618, 1.387, 15.58], [6.434, 4.02, 19.91], [8.146, 10.461, 21.852], [9.703, 2.317, 17.876], [6.396, 5.248, 23.809], [9.852, 0.856, 20.182], [2.227, 4.667, 15.792], [0.958, 6.167, 17.806], [1.145, 10.463, 21.847], [1.11, 10.419, 16.241], [9.9, 8.059, 23.858], [4.62, 0.466, 19.606], [4.651, 9.208, 23.432], [1.145, 2.487, 22.04], [0.945, 5.058, 19.793], [4.689, 4.072, 17.963], [6.426, 1.232, 20.276], [9.906, 6.348, 20.106], [6.398, 6.621, 22.335], [4.648, 2.488, 22.042], [9.896, 6.622, 22.333], [6.397, 10.498, 23.81], [2.898, 0.0, 23.8], [9.767, 1.345, 15.959], [2.895, 2.81, 23.855], [6.472, 6.538, 20.157], [4.845, 5.211, 19.559], [2.846, 1.349, 20.234], [9.897, 2.809, 23.859], [8.657, 3.804, 14.426], [4.419, 10.487, 16.006], [0.723, 8.718, 18.833], [6.473, 9.081, 16.728], [9.672, 8.393, 14.463], [8.366, 4.898, 15.941], [4.545, 3.005, 14.749], [8.481, 10.028, 14.363], [2.453, 1.13, 15.483], [4.967, 7.478, 13.573], [8.227, 0.907, 18.057], [3.076, 1.777, 12.457], [5.049, 10.201, 13.878], [4.77, 6.841, 18.227], [7.779, 3.44, 17.35], [5.229, 1.81, 12.957], [7.43, 1.723, 12.135], [1.706, 3.854, 18.382], [2.748, 7.767, 18.361], [9.07, 1.832, 13.822], [4.769, 5.346, 14.002], [2.289, 2.992, 14.317]]}, "structure_after_r2SCAN": {"cell_angstrom": [10.5, 10.5, 29.0], "elements": "Si Si Si O O O O O Si O O O O O O O O O Si O Si O O O Si O O O O O Si O Si O O Si Si O Si Si Si O O O Si O O O Si O O Si O Si Si O O O O O O O O Si O O O Si Si O Si Si Hf O O Hf Hf O Hf O O O O O O Hf O Hf O Hf Hf O O Hf Hf O O O O Hf O O Hf O O O O Hf Hf Hf O Hf O O O O O Hf O O O O O Hf O Hf Hf O Hf O O O Hf O Hf O O O O O Hf O O O Dy O O Zr Zr O O O O O O O O O Dy O O Dy Dy Dy Dy", "tags": "101000110010010110110100101010110101100011110110011011010001100101011000122122212221121222221212122211121121112211112121112121221111222221211121111111111111111111111", "positions_angstrom": [[5.635, 9.35, 10.559], [5.356, 6.507, 5.757], [5.53, 1.567, 9.065], [4.18, 5.397, 5.596], [1.628, 4.806, 5.525], [1.114, 8.47, 7.691], [4.908, 2.482, 10.265], [9.099, 9.45, 16.437], [8.049, 5.33, 5.969], [6.78, 2.412, 8.422], [0.547, 1.967, 13.021], [6.089, 2.103, 5.905], [2.906, 4.525, 7.82], [5.249, 4.219, 12.182], [0.042, 10.028, 5.893], [9.237, 3.475, 11.647], [1.918, 7.516, 11.973], [6.75, 5.894, 5.164], [3.328, 5.506, 9.029], [6.456, 9.095, 11.954], [1.043, 8.726, 6.099], [5.632, 8.072, 9.578], [2.514, 9.02, 5.54], [9.442, 9.755, 8.225], [0.157, 1.953, 9.386], [4.476, 9.098, 7.443], [4.198, 9.428, 11.352], [7.927, 3.803, 6.477], [1.636, 10.101, 12.38], [8.487, 1.21, 6.674], [10.129, 4.418, 10.66], [1.124, 1.241, 10.471], [0.017, 8.71, 8.849], [9.848, 4.27, 16.619], [3.513, 2.834, 5.883], [1.621, 1.181, 12.04], [8.057, 2.663, 10.842], [0.571, 7.324, 5.439], [4.574, 1.642, 6.256], [4.758, 7.742, 8.277], [5.482, 4.003, 10.604], [9.03, 1.837, 9.773], [6.017, 0.176, 9.717], [7.064, 3.856, 10.367], [0.358, 5.767, 5.878], [0.544, 3.516, 9.659], [0.771, 9.111, 10.183], [5.62, 6.753, 7.34], [9.351, 6.058, 8.403], [0.33, 5.407, 11.703], [9.086, 5.064, 9.615], [4.083, 9.208, 5.862], [4.806, 5.072, 9.599], [1.869, 5.925, 11.773], [9.804, 0.37, 7.096], [9.643, 7.418, 9.18], [4.896, 7.964, 5.138], [0.142, 5.61, 7.498], [4.504, 1.344, 7.861], [9.983, 8.424, 12.401], [2.38, 5.488, 10.301], [0.369, 1.413, 7.801], [4.37, 0.25, 5.439], [0.823, 4.944, 16.865], [9.456, 5.36, 5.142], [2.648, 5.155, 12.941], [3.315, 7.041, 8.444], [0.92, 8.787, 11.764], [4.98, 9.071, 12.801], [8.207, 6.273, 7.289], [3.06, 4.377, 6.197], [7.349, 2.369, 6.886], [6.051, 8.16, 18.136], [9.387, 5.649, 23.545], [5.89, 8.456, 23.6], [7.413, 10.78, 19.542], [0.64, 9.607, 23.169], [9.389, 10.899, 23.546], [7.637, 4.357, 23.174], [5.516, 9.752, 19.191], [0.639, 8.137, 21.779], [0.637, 5.613, 21.587], [2.387, 5.65, 23.54], [2.368, 9.618, 16.609], [0.496, 9.41, 14.673], [2.389, 1.774, 22.07], [5.997, 5.157, 15.524], [7.64, 9.606, 23.174], [5.885, 3.207, 23.601], [5.888, 1.77, 22.076], [0.638, 4.357, 23.169], [7.636, 2.886, 21.787], [0.446, 1.367, 17.844], [2.389, 7.024, 22.071], [7.569, 5.318, 19.453], [4.147, 10.863, 21.588], [4.478, 1.56, 17.504], [2.389, 8.46, 23.596], [4.144, 5.614, 21.589], [4.139, 4.357, 23.171], [7.911, 8.959, 18.81], [2.333, 6.453, 19.846], [0.846, 0.331, 19.495], [7.639, 8.136, 21.785], [7.575, 6.58, 17.764], [2.667, 9.807, 19.352], [7.638, 5.61, 21.59], [7.5, 10.776, 15.962], [9.279, 7.91, 17.703], [5.384, 3.388, 16.544], [4.141, 8.138, 21.782], [9.386, 1.771, 22.073], [8.971, 7.014, 15.538], [9.277, 4.124, 19.322], [6.232, 1.707, 15.247], [5.924, 4.392, 19.713], [7.638, 10.861, 21.591], [9.228, 2.577, 17.805], [5.888, 5.647, 23.548], [9.33, 1.292, 19.868], [1.73, 4.928, 15.588], [0.493, 6.479, 17.586], [0.637, 10.863, 21.587], [0.736, 10.77, 16.069], [9.392, 8.459, 23.597], [4.129, 0.805, 19.368], [4.142, 9.607, 23.171], [0.636, 2.886, 21.78], [0.446, 5.417, 19.565], [4.23, 4.421, 17.738], [5.918, 1.589, 20.016], [9.409, 6.739, 19.833], [5.89, 7.021, 22.074], [4.139, 2.888, 21.781], [9.388, 7.022, 22.072], [5.889, 10.897, 23.55], [2.39, 0.4, 23.539], [9.377, 1.612, 15.82], [2.386, 3.21, 23.595], [5.981, 6.901, 19.898], [4.345, 5.583, 19.32], [2.362, 1.707, 19.979], [9.389, 3.209, 23.598], [8.299, 4.039, 14.261], [4.033, 10.723, 15.814], [0.25, 9.075, 18.577], [6.04, 9.427, 16.481], [9.305, 8.662, 14.266], [8.029, 5.155, 15.774], [4.251, 3.328, 14.704], [8.18, 10.348, 14.113], [2.137, 1.419, 15.365], [4.756, 7.667, 13.512], [7.714, 1.197, 17.801], [3.012, 1.924, 12.45], [4.795, 10.371, 13.746], [4.293, 7.192, 17.972], [7.379, 3.752, 17.281], [5.196, 2.016, 13.079], [7.311, 1.835, 12.017], [1.328, 4.224, 18.234], [2.264, 8.086, 18.138], [8.93, 2.103, 13.653], [4.652, 5.544, 13.832], [2.091, 3.268, 14.178]]}, "notes_on_the_results": {"known_limit": "Where our DFT code holds a lanthanide's 4f shell in the core, it uses pslibrary's PAW files with an added f projector. That projector was set by agreement with VASP, so a repeat in VASP isn't wholly independent. "}, "run_times": ["melt and quench of 2 cells with the learned potential PET-MAD, 64 runs (165 atoms): 3,005 to 5,240 s each on 4 vCPUs (AMD EPYC).", "r²SCAN relaxation in our DFT code, 128 runs (165 atoms): 149 to 958 s each on 16 vCPUs (AMD EPYC, Intel Xeon).", "HSE06 single point in our DFT code, 4 runs (165 atoms): 611 to 1,019 s each on 16 vCPUs (AMD EPYC, Intel Xeon)."]}